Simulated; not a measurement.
{"formula": "La2IrPd3Ga4", "space_group": "P-4m2", "property": "optical response and colour of a metal", "method": {"name": "r²SCAN", "program": "dft", "known_error": "In our tests on 21 metals, its reflectance near 633 nm missed the measured one by 4 percentage points in the median, but by 19 to 28 in copper, TiN and AuAl₂, and in an earlier test by 38 in VN."}, "notes": ["The spectrum is that of independent particles, without local fields or spin–orbit coupling. The free electrons' damping isn't calculated, but taken as 0.1 eV. The transitions between bands are smeared by 0.1 eV, and their lifetimes, which would smooth peaks and dips, are left out.", "A reflectance is a flat surface's at normal incidence, and the colour is that of its mirror reflection in daylight. They and ε are means over polarisations. The film is free-standing and has that mean ε, and the sunlight is AM1.5G. The sphere is far smaller than the wavelength, and a value for a range is a mean over photon energy.", "r²SCAN misplaces the f levels of La, so the transitions from or to them are unreliable.", "The lowest plasmon is taken as the first energy at which ε₁ rises through zero with an ε₂ under 2, or under 5 if that zero is sharp. The strongest peak of energy loss can lie far higher. Over 8 eV ε₁ often grazes zero, so the plasmon can be many eV wide, and another zero could have counted. Its energy hasn't been tested against measurement."], "values": {"unscreened_plasma_energy_of_free_electrons_eV": 4.26, "least_unscreened_plasma_energy_over_polarisations_eV": 2.86, "polarisation_of_plasmon_and_onset": "across c", "lowest_plasmon_eV": 12.97, "interband_onset_eV": null, "reflectance_percent": {"450 nm": 48, "550 nm": 58, "633 nm": 58, "650 nm": 59}, "permittivity_at_633_nm": {"ε1": -4.7, "ε2": 16}, "interband_ε2": {"0.5 eV": 78, "0.75 eV": 52, "1 eV": 43, "1.25 eV": 27, "1.5 eV": 19, "2 eV": 16, "3 eV": 7.8, "5 eV": 6.6}, "plasmonic_quality_−ε1/ε2_at_633_nm": 0.29, "colour_CIELAB": {"L*": 80, "a*": -3, "b*": 9, "C*": 10}, "sunlight_absorbed_by_an_opaque_piece_percent": 37, "daylight_through_a_10_nm_film_percent": 30, "width_of_hyperbolic_range_eV": 0.0, "absorption_of_a_small_sphere_in_water_um2_per_um3": {"400 to 700 nm": 24, "700 to 1350 nm": 5.2}, "mean_interband_ε2_from_800_to_2500_nm": 41}, "structure": {"cell": {"a": 4.344, "c": 10.249}, "sites": [["La", "2g", 0, 0.5, 0.2472], ["Ir", "1a", 0, 0, 0], ["Pd", "1b", 0.5, 0.5, 0], ["Pd", "2g", 0, 0.5, 0.63], ["Ga", "1c", 0.5, 0.5, 0.5], ["Ga", "1d", 0, 0, 0.5], ["Ga", "2g", 0, 0.5, 0.8758]], "relaxed_in": "r²SCAN", "starting_structure": "a calculated one from the Alexandria database"}, "ground_state": {"method": "r²SCAN", "program": "dft", "energy_above_hull_meV_per_atom": 3, "magnetic_order": "none"}, "notes_on_the_results": {"notes": ["The free electrons' plasma energy is 4.26 eV (4.8 across c and 2.9 along c). The plasmon is given for light polarised across c, where the crystal conducts best. That polarisation's ε₁ first rises through zero at 3.73 eV, but with an ε₂ of 6.9 that is too damped to count as a plasmon. The lowest zero that is sharp, or has little loss, is the plasmon at 12.97 eV.", "For light polarised across c, the ε₂ of the transitions between bands is already over 1 at 0.3 eV, the lowest energy that is looked at, so no onset is given. A clear window, in which it stays under 1 just above the plasmon, is looked for only where the plasmon lies under 5 eV.", "The absorption of a small sphere of it in water has no strong, clear peak between 0.5 and 5 eV, but rises to 73 μm² per μm³ by 5 eV. The sphere's plasmon needs ε₁ near −3.5 and a small ε₂.", "From 5.44 eV to 6.35 eV, ε₁ is negative for one polarisation and positive for another, and that is the widest of several such stretches. But to count as hyperbolic it has to be larger in size than ε₂ in both, and no such range is 0.05 eV wide. Within that stretch it comes nearest at 5.76 eV, where ε is 1.1 + 5.1i across c and −2.3 + 6.2i along c."]}, "run_times": {"this_property": ["r²SCAN single point with independent-particle optics (10 atoms, 294 k-points, 147-point k-mesh for the optics, 178 bands, k·p interpolation between the k-points): 1.7 min on 4 vCPUs (AMD EPYC)."]}}